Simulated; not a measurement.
{"formula": "Rb3Cu2FeCl9", "space_group": "C2/m", "property": "magnetic ground state among collinear orders", "method": {"name": "r²SCAN+U (U = 3 eV on Cu and 2.5 eV on Fe)", "program": "dft", "known_error": "On oxides and halides with a U in our tests, it told rightly whether a magnet has a net moment or is an antiferromagnet in 158 of 184, missed measured ordered moments by 0.3 μB on average, and gave an order to 10 of 11 that really have none. Its competing phases and elements may have used any of our builds. Put on one zero, their energies agreed within 0.13 meV per atom in nine of ten, but about one magnetic run in fifty ended in another state."}, "notes": ["The moments are spins alone, and a site's is that within a sphere whose radius is about 0.4 of its atom's shortest bond.", "A label such as Cl2 counts that element's sites, in the structure's order."], "caution": "Some of these results are doubtful; see the notes after them.", "structure": {"cell": {"a": 12.521, "b": 6.799, "c": 8.613, "beta": 94.96}, "sites": [["Rb", "2a", 0, 0, 0], ["Rb", "4i", 0.3332, 0, 0.6714], ["Cu", "4i", 0.3429, 0, 0.1453], ["Fe", "2c", 0, 0, 0.5], ["Cl", "2b", 0, 0.5, 0], ["Cl", "4e", 0.25, 0.25, 0], ["Cl", "4i", 0.1465, 0, 0.3455], ["Cl", "8j", 0.0895, 0.2526, 0.6633]], "relaxed_in": "r²SCAN+U (U = 3 eV on Cu and 2.5 eV on Fe)", "starting_structure": "a calculated one from the Alexandria database"}, "values": {"magnetic_order": "antiferromagnetic", "kind_of_order_is_decided_in_this_method": false, "net_moment_μB_per_formula_unit": 0.0, "site_moments_μB": {"Cu": [0.28, -0.28], "Fe": [3.99, -3.99], "Cl2": [0.08, -0.08], "Cl4": [0.06, -0.06], "Cl3": [0.09, -0.09]}, "list_of_orders": [{"order": "parallel spins with the moments on Cu reversed", "energy_meV_per_magnetic_atom": -116}, {"order": "the ground state's order (spins opposed in 2/3 of the Fe–Fe pairs at 6.96 Å and all at 8.56 Å)", "energy_meV_per_magnetic_atom": -60}, {"order": "spins opposed in 2/3 of the Fe–Fe pairs at 6.96 Å and none at 8.56 Å", "energy_meV_per_magnetic_atom": -24}, {"order": "parallel spins", "energy_meV_per_magnetic_atom": 0}]}, "ground_state": {"method": "r²SCAN+U", "program": "dft", "energy_above_hull_meV_per_atom": 18}, "notes_on_the_results": {"notes": ["By their coarse meshes of k-points, the list's energies can be several meV off.", "The crystal's relaxation began in space group P-3m1 with 15 atoms in the primitive cell, and didn't keep that symmetry.", "The magnetic order is undecided, since the states that were compared may fill their orbitals differently. The values are for the one that ends lowest. Spins are parallel out to 6.80 Å, and opposed in all of the Fe–Fe pairs at 7.12 Å and in all at 8.61 Å. The pairs that Cl bridges at over 140° are Cu–Cl–Cu at 4.71 Å (180°), all parallel; Cu–Cl–Cu at 4.84 Å (180°), all opposed; and Cu–Cl–Fe at 4.87 Å (171°), all opposed. With its spins parallel, the net moment is 4.00 μB per formula unit, which counts the spin outside the spheres too.", "This is the lowest state found from 12 collinear starts. The list's distances and energies, per Fe, are from rougher runs with fewer k-points, on the structure relaxed from parallel spins. With the full k-points, and relaxed only where that promised a gain, this state lies 35 meV per Fe below parallel spins. The list leaves out further states, from +18.6 up.", "This order drops a symmetry axis through the Fe ions, whose partly filled d level can then take a filling of its orbitals that parallel spins may have missed. So its difference from parallel spins may not be a coupling of the spins, and the order is in doubt.", "The electrons with a U may settle in several states, and this is the lowest that a search found in this cell.", "The crystal comes out as a metal with its U, which suits insulators: a U favours moments, and an order of charges or orbitals that would open a gap can be missed."]}}